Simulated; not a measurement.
{"formula": "Pr2O3", "space_group": "P-3m1", "property": "the gap and the moments in a hybrid functional", "method": {"name": "a hybrid functional, starting from the crystal as relaxed in r²SCAN", "program": "dft", "settings": {"hybrid": "r2SCANh"}, "run_in": "r²SCANh", "as_run": ["The DFT code calculated the crystal as relaxed in r²SCAN, with no atom moved, in r²SCANh, which has 10% exact exchange at every range, with the rest of exchange and correlation from r²SCAN."], "in_general": "Bands and any moments are made self-consistent in the hybrid from the ground state's magnetic order, with atoms held and without spin–orbit coupling. The less a crystal screens, the more exact exchange it needs. In our tests against 125 nonmagnetic solids' measured gaps, HSE06 was mostly nearer where PBE0 gave under 5 eV, which averaged 0.5 too wide. PBE0 was nearer above. Beyond 6.5 eV both fell short. The DFT code gives the levels and the moments, and our own scripts find the band edges among them.", "caveats": ["The 4f electrons of Pr are held in the core, so these bands lack their levels, some of which may really lie inside a gap.", "A structure of 1926 has it in P321. This is the accepted one, in P-3m1.", "Our PAW files hold the 4f electrons of Pr in the core, as those of a trivalent ion, so its 4f moments and levels are left out unless a method treats that shell by name."]}, "notes": ["The DFT code calculated the crystal as relaxed in r²SCAN, with no atom moved, in r²SCANh, which has 10% exact exchange at every range, with the rest of exchange and correlation from r²SCAN.", "The 4f electrons of Pr are held in the core, so these bands lack their levels, some of which may really lie inside a gap."], "values": {"band_gap_by_r²SCANh_in_eV": 4.97}, "structure": {"cell": {"a": 3.895, "c": 6.087}, "sites": [["Pr", "2d", "1/3", "2/3", 0.2475], ["O", "1a", 0, 0, 0], ["O", "2d", "1/3", "2/3", 0.6453]], "relaxed_in": "r²SCAN", "starting_structure": "a calculated one from the Materials Project"}, "notes_on_the_results": {"notes": ["Band gap (r²SCANh): 4.97 eV, indirect, from Γ to K. The least direct gap is 5.32 eV, at K. r²SCAN's own gap is 4.17 eV, and its least direct gap is 4.50 eV."]}, "run_times": {"this_calculation": ["r²SCANh single point with band energies (5 atoms, 75 k-points, bands at 8 k-points): 33 s on 16 vCPUs (Intel Xeon)."]}}